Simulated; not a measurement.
{"formula": "Sr2ZnO3", "space_group": "C2/c", "property": "phonon spectrum", "method": {"name": "harmonic phonons by finite displacements in r²SCAN", "program": "The DFT code for the forces and phonopy 4.13 for the interpolation, with our own scripts for the force constants and sums", "known_error": "In our tests of r²SCAN on insulators without moments, the highest optical frequency at Γ, without any longitudinal shift, was typically 1.3% from the measured one (91 crystals) and the entropy at 298 K 1.2% (62), with nine in ten within about 6 and 4%, but one soft polar mode was 30% too low."}, "notes": ["The force constants are from frozen waves at 6 distinct wavevectors, on a superlattice that is at least 11 Å across.", "The LO–TO splitting is from Born charges and ε∞ found by perturbation theory with r²SCAN.", "The optical frequencies at Γ are without the shift of the longitudinal modes.", "The sums over the modes are given whether or not the crystal survives to each temperature, and leave out anharmonicity and thermal expansion.", "An instability between the calculated wavevectors could be missed, as could a weak one to a uniform strain.", "The Debye temperature is that of a Debye spectrum with the same mean frequency, and can lie far from the usual one, which rests on the sound waves.", "The dispersion's lines are in the reciprocal axes of the conventional cell, and run from Γ up to the wave that doubles the primitive cell. A point with * is interpolated, which is least sure for the lowest branches, and can make a real mode imaginary. At ζ = 0 the longitudinal modes have their shift for that direction.", "Wavevectors q are in the reciprocal axes of the conventional cell. After ≡ comes the shortest equivalent one.", "The remaining notes are on the crystal's structure and ground state.", "The gap in r²SCAN is typically 20 to 30% too narrow, by our tests."], "values": {"has_imaginary_modes": false, "highest_frequency_cm-1": 668, "optical_frequencies_at_gamma_cm-1": [60, 80, 85, 94, 98, 114, 117, 121, 122, 123, 124, 128, 131, 132, 135, 139, 147, 151, 151, 157, 158, 162, 165, 172, 177, 178, 180, 181, 182, 186, 189, 198, 199, 209, 211, 212, 224, 233, 235, 235, 242, 248, 261, 261, 282, 283, 294, 295, 298, 311, 323, 336, 356, 360, 377, 401, 403, 441, 460, 480, 484, 499, 512, 518, 530, 531, 564, 651, 657], "highest_longitudinal_frequency_at_gamma_cm-1": 668, "frequencies_at_zone_boundary_cm-1": {"q = (0, 0, 1/2)": [41, 41, 46, 46, 79, 79, 92, 92, 112, 112, 118, 118, 124, 124, 128, 128, 135, 135, 137, 137, 149, 149, 162, 162, 167, 167, 173, 173, 180, 180, 186, 186, 196, 196, 198, 198, 209, 209, 216, 216, 236, 236, 237, 237, 260, 260, 288, 288, 295, 295, 300, 300, 328, 328, 359, 359, 373, 373, 402, 402, 464, 464, 488, 488, 514, 514, 525, 525, 565, 565, 657, 657], "q = (1/2, 1/2, 0)": [55, 62, 67, 76, 79, 94, 96, 98, 100, 104, 106, 114, 114, 121, 124, 128, 129, 130, 132, 137, 146, 147, 152, 156, 159, 163, 173, 173, 177, 184, 192, 193, 194, 198, 199, 203, 209, 221, 226, 228, 231, 238, 241, 250, 254, 259, 283, 288, 292, 303, 312, 314, 318, 332, 348, 355, 370, 383, 416, 422, 465, 469, 488, 495, 496, 498, 513, 513, 558, 566, 658, 660], "q = (1/2, 1/2, 1/2)": [58, 60, 63, 73, 88, 92, 97, 97, 101, 106, 106, 111, 112, 115, 123, 126, 132, 136, 138, 139, 146, 147, 157, 157, 161, 162, 166, 171, 174, 179, 185, 189, 195, 203, 203, 211, 212, 214, 224, 227, 232, 239, 240, 242, 263, 267, 277, 284, 297, 306, 308, 312, 318, 328, 347, 364, 369, 389, 414, 426, 443, 482, 487, 496, 496, 502, 506, 518, 558, 565, 659, 659], "q = (1, 0, 0) ≡ (0, 1, 0)": [63, 73, 87, 93, 93, 94, 96, 104, 105, 108, 111, 114, 120, 121, 121, 124, 132, 135, 140, 148, 148, 148, 153, 154, 159, 170, 170, 172, 174, 174, 176, 181, 183, 191, 201, 203, 208, 208, 212, 212, 222, 233, 239, 239, 253, 254, 262, 286, 287, 288, 308, 312, 314, 318, 332, 344, 351, 356, 419, 439, 443, 484, 484, 492, 495, 524, 526, 533, 558, 568, 651, 657], "q = (1, 0, 1/2) ≡ (0, 1, 1/2)": [70, 70, 90, 90, 98, 98, 99, 99, 103, 103, 109, 109, 120, 120, 130, 130, 134, 134, 141, 141, 151, 151, 154, 154, 163, 163, 170, 170, 175, 175, 180, 180, 184, 184, 199, 199, 208, 208, 211, 211, 234, 234, 239, 239, 250, 250, 276, 276, 288, 288, 310, 310, 318, 318, 341, 341, 348, 348, 426, 426, 460, 460, 492, 492, 510, 510, 536, 536, 558, 558, 655, 655]}, "dispersion_cm-1": {"(ζ, 0, 0)": {"ζ = 0": [0, 0, 0, 60, 80, 85, 94, 98, 114, 119, 121, 122, 123, 125, 128, 132, 135, 139, 147, 149, 151, 151, 157, 159, 162, 165, 172, 177, 178, 180, 181, 182, 186, 189, 199, 201, 209, 212, 224, 233, 234, 235, 242, 248, 252, 261, 282, 283, 294, 295, 296, 311, 323, 336, 356, 360, 373, 377, 401, 403, 460, 466, 480, 489, 499, 512, 518, 531, 548, 564, 657, 662], "ζ = 1/2*": [55, 64, 68, 76, 78, 79, 93, 95, 103, 106, 110, 111, 118, 120, 122, 122, 127, 130, 134, 143, 145, 145, 153, 160, 163, 166, 172, 177, 182, 187, 188, 190, 196, 197, 198, 208, 213, 215, 220, 229, 230, 239, 244, 247, 253, 259, 278, 293, 294, 299, 310, 315, 326, 332, 351, 360, 374, 375, 412, 417, 469, 470, 485, 494, 495, 500, 513, 514, 558, 565, 658, 660], "ζ = 1": [63, 73, 87, 93, 93, 94, 96, 104, 105, 108, 111, 114, 120, 121, 121, 124, 132, 135, 140, 148, 148, 148, 153, 154, 159, 170, 170, 172, 174, 174, 176, 181, 183, 191, 201, 203, 208, 208, 212, 212, 222, 233, 239, 239, 253, 254, 262, 286, 287, 288, 308, 312, 314, 318, 332, 344, 351, 356, 419, 439, 443, 484, 484, 492, 495, 524, 526, 533, 558, 568, 651, 657]}, "(0, ζ, 0)": {"ζ = 0": [0, 0, 0, 60, 80, 85, 94, 98, 114, 117, 121, 122, 123, 124, 128, 131, 135, 135, 139, 147, 151, 151, 157, 158, 162, 165, 172, 178, 180, 181, 182, 183, 189, 198, 199, 205, 211, 212, 213, 224, 233, 235, 235, 244, 248, 261, 261, 283, 291, 295, 299, 311, 316, 323, 336, 356, 371, 377, 401, 441, 457, 460, 480, 484, 512, 518, 530, 531, 559, 584, 651, 657], "ζ = 1/2*": [39, 50, 66, 85, 89, 96, 97, 100, 104, 113, 114, 118, 120, 121, 128, 130, 133, 137, 139, 140, 149, 150, 152, 154, 155, 167, 172, 173, 175, 176, 177, 182, 189, 196, 201, 201, 206, 214, 217, 223, 226, 237, 238, 241, 251, 253, 269, 282, 288, 291, 302, 310, 314, 318, 336, 347, 361, 373, 411, 440, 450, 473, 479, 489, 502, 520, 529, 534, 556, 578, 651, 657], "ζ = 1": [63, 73, 87, 93, 93, 94, 96, 104, 105, 108, 111, 114, 120, 121, 121, 124, 132, 135, 140, 148, 148, 148, 153, 154, 159, 170, 170, 172, 174, 174, 176, 181, 183, 191, 201, 203, 208, 208, 212, 212, 222, 233, 239, 239, 253, 254, 262, 286, 287, 288, 308, 312, 314, 318, 332, 344, 351, 356, 419, 439, 443, 484, 484, 492, 495, 524, 526, 533, 558, 568, 651, 657]}, "(0, 0, ζ)": {"ζ = 0": [0, 0, 0, 60, 80, 85, 94, 98, 114, 117, 121, 122, 123, 124, 128, 131, 132, 135, 139, 147, 151, 151, 157, 162, 163, 165, 172, 177, 178, 181, 182, 186, 187, 189, 199, 200, 209, 212, 212, 224, 233, 235, 242, 248, 250, 261, 282, 283, 294, 295, 297, 311, 323, 334, 356, 360, 367, 377, 401, 403, 460, 467, 480, 499, 512, 513, 518, 531, 564, 566, 657, 657], "ζ = 1/4*": [22, 24, 41, 55, 67, 87, 96, 103, 111, 115, 117, 121, 122, 126, 126, 130, 132, 135, 137, 140, 148, 155, 158, 160, 164, 170, 174, 174, 180, 180, 184, 186, 188, 193, 199, 200, 208, 211, 213, 221, 234, 235, 240, 241, 255, 261, 283, 290, 293, 294, 297, 308, 324, 332, 357, 360, 369, 376, 401, 403, 461, 466, 482, 495, 513, 513, 520, 529, 564, 565, 657, 657], "ζ = 1/2": [41, 41, 46, 46, 79, 79, 92, 92, 112, 112, 118, 118, 124, 124, 128, 128, 135, 135, 137, 137, 149, 149, 162, 162, 167, 167, 173, 173, 180, 180, 186, 186, 196, 196, 198, 198, 209, 209, 216, 216, 236, 236, 237, 237, 260, 260, 288, 288, 295, 295, 300, 300, 328, 328, 359, 359, 373, 373, 402, 402, 464, 464, 488, 488, 514, 514, 525, 525, 565, 565, 657, 657]}}, "density_of_states": {"bin_width_cm-1": 40, "percent_of_modes": [0, 5, 13, 16, 14, 12, 6, 8, 5, 3, 3, 3, 7, 3, 2, 0, 3]}, "mean_frequency_cm-1": 254, "mean_frequency_by_element_cm-1": {"Sr": 140, "Zn": 201, "O": 348}, "debye_temperature_of_the_mean_frequency_K": 488, "widest_gap_cm-1": 67, "branch_groups": [{"branches": 58, "range_cm-1": [0, 389], "kinetic_energy_percent": {"Sr": 41, "O": 40, "Zn": 19}}, {"branches": 12, "range_cm-1": [401, 584], "kinetic_energy_percent": {"O": 92}}, {"branches": 2, "range_cm-1": [651, 668], "kinetic_energy_percent": {"O": 96}}], "zero_point_energy_meV_per_atom": 47.3, "vibrational_free_energy_meV_per_atom": {"50 K": 47, "100 K": 45, "200 K": 31, "298 K": 8, "600 K": -102, "1000 K": -305}, "vibrational_entropy_J_per_K_mol_atoms": {"50 K": 2.1, "100 K": 7.6, "200 K": 18.2, "298 K": 26.3, "600 K": 42.3, "1000 K": 54.7}, "isochoric_heat_capacity_J_per_K_mol_atoms": {"50 K": 4.7, "100 K": 11.7, "200 K": 18.7, "298 K": 21.5, "600 K": 24.0, "1000 K": 24.6}, "isochoric_specific_heat_at_298_K_J_per_g_K": 0.447, "mean_on_site_force_constant_N_per_m": {"Sr": 119, "Zn": 200, "O": 135}, "rms_displacement_along_one_axis_at_298_K_Å": {"Sr": 0.087, "Zn": 0.078, "O": 0.099}, "rms_displacement_along_one_axis_at_0_K_Å": {"Sr": 0.041, "Zn": 0.04, "O": 0.062}, "rms_displacement_by_axis_at_298_K_Å": {"Sr": {"a": 0.102, "b": 0.076, "c": 0.08}, "Zn": {"a": 0.085, "b": 0.073, "c": 0.076}, "O": {"a": 0.113, "b": 0.09, "c": 0.092}}}, "structure": {"cell": {"a": 5.593, "b": 10.889, "c": 11.909, "beta": 93.98}, "sites": [["Sr", "8f", 0.2325, 0.1045, 0.4255], ["Sr", "8f", 0.231, 0.2086, 0.8482], ["Zn", "8f", 0.2214, 0.4952, 0.3384], ["O", "4e", 0, 0.6065, 0.25], ["O", "4e", 0, 0.9872, 0.25], ["O", "8f", 0.1754, 0.3208, 0.3695], ["O", "8f", 0.2224, 0.0998, 0.0282]], "relaxed_in": "r²SCAN", "starting_structure": "a calculated one from the Alexandria database"}, "ground_state": {"method": "r²SCAN", "program": "dft", "energy_above_hull_meV_per_atom": 10, "magnetic_order": "none"}, "notes_on_the_results": {"notes": ["The zone's boundary is listed only where a wave doubles the cell. The softest mode there has 62% of its kinetic energy on Sr, 24% on Zn and 13% on O, and moves the atoms mostly along a."]}, "run_times": {"this_property": ["r²SCAN single point, 170 runs: from 15 s (24 atoms, 64 k-points) to 45 s (48 atoms, 32 k-points) on 16 vCPUs (AMD EPYC), summing to 89 min.", "r²SCAN DFPT permittivity and Born charges with their ground state (24 atoms, 30 k-points, further k-points of its own for the field's response): 40 s on 16 vCPUs (AMD EPYC).", "phonopy, phonon spectrum and thermal properties from given force constants (24 atoms): 10 s on 4 vCPUs (AMD EPYC).", "phonopy, phonon density of states from given force constants (24 atoms): 5 s on 4 vCPUs (AMD EPYC).", "phonopy, phonon dispersion from given force constants (24 atoms): 2 s on 4 vCPUs (AMD EPYC).", "Together these used 24 vCPU-hours."]}}